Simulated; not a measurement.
{"compound": "Ru(C5H5)(CO)2Cl", "formula": "C7H5ClO2Ru", "g_per_mol": 257.6, "ligands_with_charges_guessed_from_their_bond_lengths": {"C5H5": "c1cc[cH-]c1, bound by 5 C", "CO": "[C-]#[O+], bound by 1 C", "Cl": "[Cl-], bound by 1 Cl"}, "crystal": "The start is a measured structure (at 296 K, Fuller et al., 2012, doi:10.1039/c1ce05439b; COD 7206906). As it's used here, it's in P2_1/c and is made of molecules, with 4 C7H5ClO2Ru in a primitive cell.", "method": "Plane-wave PAW DFT in VASP 6.6.1, at 520 eV, without spin–orbit coupling. rev-vdW-DF2 relaxed the crystal, with its cell and in its starting symmetry unless a mode at Γ proved clearly unstable, and the free molecule. r²SCAN-D4, r²SCAN+rVV10 and, in all but the dearest crystals, PBE0-D4 are single points on those structures. The compound is taken to stay this crystal and to evaporate whole: melting, other crystal forms, the loss of a ligand and decomposition weren't calculated, so a value doesn't show that it can be sublimed. Each molecule is in a cube that keeps it over 9 Å from its images, with a dipole correction. The crystal's k-mesh is 3×2×2 for its energies, in a primitive cell of 6.5×10.4×12.0 Å. PBE0's exact exchange is cut off at 7 Å in both phases. No larger or smaller molecule was tried in the vapour. Every method shares rev-vdW-DF2's harmonic vibrations. The crystal has no thermal expansion or disorder, which overstates the entropy of sublimation and the pressure. The gas is ideal, with one conformer and any mirror image. Above its melting point the real pressure is the liquid's, which is lower. The vibrations come from finite differences, of 0.015 Å in the gas and 0.015 Å in the crystal, in a cell of 128 atoms at one k-point, with Phonopy and no dipole–dipole correction. Imaginary modes count as real, and none as under 8 cm⁻¹. By our own approximation, each group that can turn has a weak further spring, so that its entropy tends to a free rotor's and doesn't grow without limit.", "known_errors": ["In a check against measurements, rev-vdW-DF2 met our marks for enthalpies and temperatures, but missed our mark for changes between like compounds. They're mostly halides, carbonyls, cyclopentadienyls and β-diketonates, with no amide or alkoxide. Some vibrations, single points and gases' shapes were redone after its first scores.", "On 69 measured crystals the enthalpy's mean error was 13% in rev-vdW-DF2, 13% in r²SCAN-D4, 19% in r²SCAN+rVV10 and 11% in PBE0-D4, with biases of +8%, +3%, +17% and +3%. Part of that is the measurements', as two of one compound differ by 13% on average, in the 39 that have several. In rev-vdW-DF2 the change between 92 like pairs was off by 14 kJ/mol (81% of its mean size), with the right sign in 40 of the 53 changes of 10 kJ/mol or more.", "On 29, the kelvins at which a measured pressure is reached were off by 8%, 12%, 8% and 12%, in that order of methods, and the pressures by a mean 1.0, 1.6, 1.0 and 1.7 powers of ten. For the 16 metal-organics, hypothetical packings included, log10 of the calculated pressure over the measured one averaged +1.2, +1.9, +0.1 and +2.4, and 9 M(acac)3's entropies of sublimation were 12 to 20% too high, which r²SCAN+rVV10's high enthalpies offset.", "Hypothetical packings were off by 24% in 25 enthalpies and 15% in 6 temperatures, in rev-vdW-DF2. The worst temperature, ZrBr4's, was off by -44%.", "A second DFT program, our DFT code, repeated 44 early crystals' static energies on the same structures. It differed by a mean 1.5% in r²SCAN+rVV10, but was always lower in rev-vdW-DF2: by 4 to 7% for compounds with carbon, and by up to 18% for halides.", "In small crystals, 680 eV (six tested) or finer grids (five) moved the static energies by 0.6% at most. Another 3 Å on the least vacuum and the mesh's least repeat (eleven) moved them by up to 0.3%, or 2% in SbI3. A larger cell for the vibrations moved six crystals' entropies by up to 1.6%, and their lowest optical modes by up to 7%, but in 39 whose first cell had forces of over 0.04 eV/Å it moved the entropy by up to 6%, and in 17 of those a low mode by 10 to 58%. ", "For a random 30 early molecules of over 35 atoms, a longer search of the gas's shapes, from another seed, gained at most 0.6 kJ/mol (0.3% of the static energy). "], "spin": {"net_unpaired_electrons": "0", "about": "No other spin of the crystal's own molecule was calculated."}, "sublimation": [{"change": "Ru(C5H5)(CO)2Cl, crystal → Ru(C5H5)(CO)2Cl, gas", "static_energy_kJ_per_mol": {"rev-vdW-DF2": 101.2, "r²SCAN-D4": 96.3, "r²SCAN+rVV10": 107.7, "PBE0-D4": 97.0, "range": "11.4 kJ/mol, 11% of their mean size"}, "enthalpy_at_298_K_kJ_per_mol": {"rev-vdW-DF2": 95.7, "r²SCAN-D4": 90.8, "r²SCAN+rVV10": 102.2, "PBE0-D4": 91.5, "range": "11.4 kJ/mol, 12% of their mean size"}, "entropy_at_298_K_and_1_bar_J_per_mol_K": 202, "zero_point_change_kJ_per_mol": -3.2}], "vapour_pressure_over_the_crystal": {"°C": [25, 50, 100, 150], "log10_Pa": {"r²SCAN-D4": [-0.4, 0.9, 2.8, 4.3], "r²SCAN+rVV10": [-2.3, -1.0, 2.9], "PBE0-D4": [-0.5, 0.8, 2.7, 4.2]}, "K_at_which_it_is_133_Pa_(1_Torr)": {"rev-vdW-DF2": 373, "r²SCAN-D4": 354, "r²SCAN+rVV10": 398, "PBE0-D4": 356, "range": "44 K, 12% of their mean size"}}, "parts_of_the_first_static_energy_kJ_per_mol": {"parting_the_rigid_molecules_in_rev-vdW-DF2": 104.7, "their_relaxing_in_the_gas_in_rev-vdW-DF2": -3.5, "the_D4_term_of_r²SCAN-D4": 42.0, "the_D4_term_of_PBE0-D4": 74.5}, "in_rev-vdW-DF2": {"mean_bonds_Å": {"measured": {"Ru–Cl": 2.411, "Ru–C": 2.127}, "relaxed_crystal": {"Ru–Cl": 2.422, "Ru–C": 2.144}, "gas": {"Ru–Cl": 2.387, "Ru–C": 2.147}}, "crystal": {"density_g_per_cm3": 2.102, "short_contacts_between_molecules_Å": {"Cl···H": 2.59, "O···H": 2.4, "O···C": 3.12, "Ru···C": 4.38}, "lowest_optical_modes_at_Γ_cm-1": "22 28 34 40 41 43 47 51 55 56 56 58", "space_group": "P2_1/c", "hall_symbol": "-P 2ybc", "cell_Å_and_degrees": [6.544, 10.431, 12.049, 90.0, 98.252, 90.0], "fractional_sites": "Ru 0.9403 0.7414 0.0832; Cl 0.8262 0.5901 0.2138; O 0.6088 0.6654 0.8923; O 0.6782 0.9569 0.1561; C 0.7297 0.6942 0.9687; C 0.7770 0.8716 0.1311; C 0.2054 0.6592 0.0026; C 0.1615 0.7899 0.9672; C 0.2704 0.6609 0.1203; C 0.2023 0.8702 0.0643; C 0.2679 0.7902 0.1598; H 0.1925 0.5756 0.9476; H 0.1081 0.8220 0.8818; H 0.3086 0.5771 0.1730; H 0.1876 0.9741 0.0666; H 0.3142 0.8234 0.2451"}, "gas": {"Ru(C5H5)(CO)2Cl": {"search": "The learned potential OrbMol-v2 relaxed 24 shaken starts, with any groups turned, and no other isomer tried. DFT relaxed the shape that it has in the crystal's start, and the potential's lowest. They ended within 0.3 kJ/mol. One ring was then turned halfway to its next atom and it was relaxed again, which gained under 0.3 kJ/mol, if anything.", "ligand_atoms_at_bonding_distance": "Ru has 7 C and 1 Cl", "dipole_D": 6.04, "symmetry_within_0.3_Å": {"symmetry_number": 1}, "lowest_modes_cm-1": "35 69 85 87 110 129 300 314 352 359 440 487", "structure_Å": "Ru -0.008 0.056 0.059; Cl -0.723 -1.483 -1.620; O -1.935 2.172 -0.933; O -2.049 -1.008 2.030; C -1.220 1.335 -0.561; C -1.290 -0.606 1.247; C 1.918 -0.801 0.916; C 2.153 -0.502 -0.456; C 1.578 0.433 1.574; C 1.979 0.896 -0.665; C 1.615 1.479 0.601; H 1.983 -1.782 1.379; H 2.352 -1.234 -1.235; H 1.356 0.555 2.632; H 2.097 1.423 -1.607; H 1.427 2.533 0.790"}}}, "run_times": ["r²SCAN single point on a molecule, to choose its spin, in VASP (16 atoms): 48 s on 16 vCPUs (AMD EPYC).", "rev-vdW-DF2 relaxation of a crystal and its cell in VASP (64 atoms): 1,245 s on 16 vCPUs (AMD EPYC).", "rev-vdW-DF2 force constants of a crystal by finite differences in VASP, 2 runs (128 atoms): 3,210 to 3,690 s each on 16 vCPUs (AMD EPYC).", "phonons and free energies from the force constants, in Phonopy (64 atoms): 3 s on 4 vCPUs (Intel Xeon).", "single points on a crystal, up to r²SCAN+rVV10, in VASP (64 atoms): 409 s on 16 vCPUs (AMD EPYC).", "single points on a crystal, up to PBE0, in VASP (64 atoms): 3,882 s on 16 vCPUs (AMD EPYC).", "rev-vdW-DF2 single point on a molecule in its crystal's shape, in VASP (16 atoms): 69 s on 16 vCPUs (AMD EPYC).", "a search of a molecule's shapes, with the learned potential OrbMol-v2 (16 atoms): 38 s on 8 vCPUs (AMD EPYC).", "rev-vdW-DF2 relaxation of a molecule in VASP, 3 runs (16 atoms): 374 to 786 s each on 16 vCPUs (AMD EPYC, Intel Xeon).", "rev-vdW-DF2 force constants of a molecule by finite differences in VASP (16 atoms): 2,021 s on 16 vCPUs (AMD EPYC).", "single points on a molecule, up to r²SCAN+rVV10, in VASP (16 atoms): 203 s on 16 vCPUs (Intel Xeon).", "single points on a molecule, up to PBE0, in VASP (16 atoms): 231 s on 16 vCPUs (AMD EPYC)."]}